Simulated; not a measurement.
{"formula": "K2Pt", "space_group": "Fm-3m", "property": "Bader charges", "method": {"name": "r²SCAN, with Bader's analysis of the density", "program": "our DFT code", "known_error": "In our tests on over 100 crystals, our DFT code's and VASP's mean charges of an element differed by 0.01 e in the median, and by about 0.3 e at most, in perchlorates, where our DFT code's match a calculation with all the electrons."}, "notes": ["A Bader charge is not an oxidation state: in a salt it's usually smaller, and in an alloy it also counts how the atoms share the space.", "Our own script averages the atoms' charges, and gives any maximum of the density on a bond between two like atoms of a non-metal or metalloid to those atoms.", "The values leave out spin–orbit coupling.", "The remaining notes are on the crystal's structure and ground state.", "In an intermetallic compound, boride, carbide or silicide of a transition metal, the gap in r²SCAN can be too wide as well as too narrow.", "With spin–orbit coupling a gap in r²SCAN is usually too narrow, so it needn't be nearer the real one than the gap without."], "structure": {"cell": {"a": 7.547}, "sites": [["K", "8c", 0.25, 0.25, 0.25], ["Pt", "4a", 0, 0, 0]], "relaxed_in": "r²SCAN", "starting_structure": "a calculated one from the Materials Project"}, "values": {"mean_charges_e": {"K": 0.73, "Pt": -1.47}, "mean_basin_volumes_Å3": {"K": 24.3, "Pt": 55.3}}, "ground_state": {"method": "r²SCAN", "program": "our DFT code", "energy_above_hull_meV_per_atom": 139, "magnetic_order": "none"}, "notes_on_the_results": {"notes": ["The basins leave out 3% of the cell, where the density is under 0.001 electrons per bohr³.", "The remaining notes are on the crystal's structure and ground state.", "An estimate puts this formula's other structure higher. It rests on a stored DFT result in our DFT code's r²SCAN+rVV10, shifted by a fit to the scale of our DFT code's r²SCAN. Only the shift depends on a structure that a learned potential relaxed."]}, "run_times": {"this_property": ["Our DFT code, r²SCAN single point with Bader charges (3 atoms, 7×7×7 k-mesh): 3 s on 4 vCPUs (AMD EPYC)."]}}